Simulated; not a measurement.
{"formula": "Sr2BiSnO6", "space_group": "P2_1/c", "property": "band gap", "method": {"name": "HSE06, without phonons or spin–orbit coupling, but for the values that name the coupling", "program": "dft", "known_error": "In our tests HSE06 closed several narrow gaps, of up to 0.3 eV, and an optical one of 0.75 eV. A zero can also be false where the real crystal has a lower symmetry."}, "notes": ["The calculation keeps the crystal's symmetry, so it could miss a gap that needs orbitals or charges to order, or atoms to pair."], "caution": "The crystal's structure or ground state is in some doubt; see the notes after the results.", "values": {"band_gap_eV": 0.0, "band_gap_with_spin_orbit_eV": 0.0}, "structure": {"cell": {"a": 5.847, "b": 5.944, "c": 10.153, "beta": 125.02}, "sites": [["Sr", "4e", 0.2606, 0.0413, 0.7501], ["Bi", "2a", 0, 0, 0], ["Sn", "2d", 0.5, 0, 0.5], ["O", "4e", 0.1729, 0.0274, 0.259], ["O", "4e", 0.2622, 0.7017, 0.0447], ["O", "4e", 0.3469, 0.2188, 0.0471]], "relaxed_in": "r²SCAN", "starting_structure": "a calculated one from the Alexandria database"}, "ground_state": {"method": "r²SCAN", "program": "dft", "energy_above_hull_meV_per_atom": 43, "band_gap_eV": 0.0, "band_gap_with_spin_orbit_eV": 0.0, "magnetic_order": "none"}, "notes_on_the_results": {"notes": ["When HSE06 is made self-consistent with spin–orbit coupling, there is still no gap.", "The remaining notes are on the crystal's structure and ground state.", "By the formula's charges, its Bi has a partly filled s shell, so in the real crystal those ions may split into two valences and open a gap. In our tests BaBiO₃, SrBiO₃ and BiO₂ were metals with one Bi site, but had gaps in lower forms with two."]}, "run_times": {"this_property": ["HSE06 single point with band energies (20 atoms, 60 k-points, bands at 9 k-points): 35 s on 16 vCPUs (AMD EPYC).", "r²SCAN+SOC single point with band energies (20 atoms, 96 k-points, with a search for the band edges over many further k-points): 28 s on 16 vCPUs (AMD EPYC).", "HSE06+SOC single point with band energies (20 atoms, 60 k-points, bands at 2 k-points): 7.1 min on 16 vCPUs (Intel Xeon).", "Together these used 2.2 vCPU-hours."]}}